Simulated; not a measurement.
{"formula": "TiTa2NbB4", "space_group": "Pmm2", "property": "relaxed structure and formation energy", "method": {"name": "r²SCAN", "program": "dft", "known_error": "On alloys and other crystals with few anions or none in our tests, it missed measured formation enthalpies by 0.05 eV per atom and volumes by 1.5% on average. Its competing phases and elements may have used one too. Put on one zero, their energies agreed within 0.13 meV per atom in nine of ten, but about one magnetic run in fifty ended in another state."}, "notes": ["A learned potential took the relaxation's first steps, and DFT finished it. No distortion of lower symmetry was looked for, except any that an order of spins or orbitals brings, so the crystal may be unstable against one.", "The values with spin–orbit coupling rest on a further run, with no atom moved. All the others leave it out.", "The hull is built from a list of measured and predicted phases of these elements, in the same method. Most of those were relaxed by a learned potential and then loosely by DFT, which in a few left the potential's cell as it was.", "In our tests the cohesive energies of 22 transition metals missed by 0.4 eV per atom on average, and a compound carries its elements' errors in proportion.", "The states at the Fermi level are averaged over about 0.1 eV.", "A label such as Ta1 counts that element's sites, in the structure's order.", "The formation energy is relative to ω-Ti (lower in r²SCAN than its usual form), bcc Ta, bcc Nb and α-rhombohedral B.", "Our list of phases has no other structure of this formula, so none was compared."], "structure": {"cell": {"a": 3.129, "b": 3.27, "c": 8.671}, "sites": [["Ti", "1a", 0, 0, 0], ["Ta", "1c", 0.5, 0, 0.2878], ["Ta", "1d", 0.5, 0.5, 0.7942], ["Nb", "1b", 0, 0.5, 0.4998], ["B", "1a", 0, 0, 0.7072], ["B", "1b", 0, 0.5, 0.2], ["B", "1c", 0.5, 0, 0.5888], ["B", "1d", 0.5, 0.5, 0.084]], "relaxed_in": "r²SCAN", "before_relaxation": {"source": "a calculated one, made by putting other elements into a structure from the Materials Project or the Crystallography Open Database and relaxing it with the learned potential PET-OMat", "space_group": "Pmm2", "cell": {"a": 3.14, "b": 3.291, "c": 8.696}, "sites": [["Ti", "1a", 0, 0, 0], ["Ta", "1c", 0.5, 0, 0.2882], ["Ta", "1d", 0.5, 0.5, 0.7939], ["Nb", "1b", 0, 0.5, 0.4998], ["B", "1a", 0, 0, 0.7076], ["B", "1b", 0, 0.5, 0.1994], ["B", "1c", 0.5, 0, 0.5895], ["B", "1d", 0.5, 0.5, 0.0837]]}}, "values": {"formation_energy_eV_per_atom": -0.897, "energy_above_hull_meV_per_atom": 0, "cohesive_energy_eV_per_atom": 7.37, "band_gap_eV": 0.0, "states_at_fermi_level_per_eV_per_atom": 0.23, "unenhanced_sommerfeld_coefficient_mJ_per_K2_per_mol_of_atoms": 0.55, "density_g_per_cm3": 10.22, "volume_Å3_per_atom": 11.09, "magnetic_order": "none", "formation_energy_with_spin_orbit_eV_per_atom": -0.897, "band_gap_with_spin_orbit_eV": 0.0, "states_at_fermi_level_with_spin_orbit_per_eV_per_atom": 0.23, "dimensions_of_bonding": 3, "is_polar": true, "nearest_neighbours_Å": {"B–B": 1.86, "Ti–B": 2.38, "Nb–B": 2.39, "Ta–B": 2.39}, "neighbours": {"Ti": "7 B (6 at 2.38 and 1 at 2.54 Å), 6 Ta (4 at 2.88 and 2 at 2.95 Å) and 4 Ti (2 at 3.13 and 2 at 3.27 Å)", "Ta1": "7 B (4 at 2.39, 2 at 2.41 and 1 at 2.61 Å), 4 Nb at 2.92 Å, 2 Ti at 2.95 Å and 4 Ta (2 at 3.13 and 2 at 3.27 Å)", "Ta2": "7 B (4 at 2.39, 2 at 2.42 and 1 at 2.51 Å), 4 Ti at 2.88 Å, 2 Nb at 2.99 Å and 4 Ta (2 at 3.13 and 2 at 3.27 Å)", "Nb": "7 B (4 at 2.39, 2 at 2.43 and 1 at 2.60 Å), 6 Ta (4 at 2.92 and 2 at 2.99 Å) and 4 Nb (2 at 3.13 and 2 at 3.27 Å)", "B1": "2 B at 1.87 Å (113° apart), 4 Ta at 2.39 Å, 2 Nb at 2.43 Å and 1 Ti at 2.54 Å", "B2": "2 B at 1.86 Å (115° apart), 2 Ti at 2.38 Å, 4 Ta at 2.39 Å and 1 Nb at 2.60 Å", "B3": "2 B at 1.87 Å (113° apart), 4 Nb at 2.39 Å and 3 Ta (2 at 2.42 and 1 at 2.61 Å)", "B4": "2 B at 1.86 Å (115° apart), 4 Ti at 2.38 Å and 3 Ta (2 at 2.41 and 1 at 2.51 Å)"}, "lowest_mixture_of_other_formulas": [{"formula": "TiTa3B4", "space_group": "Pmm2", "share_of_atoms": 0.667, "formation_energy_eV_per_atom": -0.907, "structure_is_from": "the Materials Project"}, {"formula": "TiNb3B4", "space_group": "Pmm2", "share_of_atoms": 0.333, "formation_energy_eV_per_atom": -0.872, "structure_is_by_analogy": true}], "energy_above_that_mixture_meV_per_atom": -2}, "notes_on_the_results": {"notes": ["No lower state came from starting with parallel or opposed spins."]}, "run_times": {"relaxation_and_ground_state": ["r²SCAN single point, 13 runs: from 8 s (8 atoms, 336 k-points, light settings) to 34 s (16 atoms, 168 k-points, spin-polarised, light settings) on 4 vCPUs (AMD EPYC), summing to 4.3 min.", "r²SCAN single point, 2 runs (16 atoms, spin-polarised, light settings): 11 s (189 k-points) and 14 s (192 k-points) on 16 vCPUs (AMD EPYC).", "r²SCAN relaxation, 2 runs (8 atoms): 13 s (384 k-points, 6 steps) and 15 s (968 k-points, 5 steps) on 16 vCPUs (AMD EPYC).", "r²SCAN single point with band energies (8 atoms, 486 k-points, bands at 416 k-points): 14 s on 16 vCPUs (AMD EPYC).", "r²SCAN single point with density of states (8 atoms, 200 k-points, 1,600-point k-mesh for the density of states): 26 s on 4 vCPUs (AMD EPYC).", "r²SCAN+SOC single point with density of states (8 atoms, 200 k-points, 1,600-point k-mesh for the density of states): 29 s on 16 vCPUs (AMD EPYC).", "Together these used 45 vCPU-minutes."]}}